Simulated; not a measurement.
{"formula": "V4Zn", "space_group": "I4/mmm", "property": "relaxed structure and formation energy", "method": {"name": "r²SCAN", "program": "dft", "known_error": "On magnetic metals in our tests, it missed measured formation enthalpies by 0.08 eV per atom and volumes by 2% on average. Its competing phases and elements may have used any of our builds. Put on one zero, their energies agreed within 0.13 meV per atom in nine of ten, but about one magnetic run in fifty ended in another state."}, "notes": ["A learned potential took the relaxation's first steps, and DFT finished it. No distortion of lower symmetry was looked for, except any that an order of spins or orbitals brings, so the crystal may be unstable against one.", "The hull is built from a list of measured and predicted phases of these elements, in the same method. Most of those were relaxed by a learned potential and then loosely by DFT, which in a few left the potential's cell as it was.", "In our tests the cohesive energies of 22 transition metals missed by 0.4 eV per atom on average, and a compound carries its elements' errors in proportion.", "The states at the Fermi level are averaged over about 0.1 eV.", "A label such as V1 counts that element's sites, in the structure's order.", "The formation energy is relative to bcc V and hcp Zn.", "Our list of phases has no other structure of this formula, so none was compared.", "r²SCAN can give a metal moments that are too large, or that the real one lacks, and can choose the wrong order."], "caution": "Some of these results are doubtful; see the notes after them.", "structure": {"cell": {"a": 3.036, "c": 14.903}, "sites": [["V", "4e", 0, 0, 0.2014], ["V", "4e", 0, 0, 0.3951], ["Zn", "2a", 0, 0, 0]], "relaxed_in": "r²SCAN", "before_relaxation": {"source": "a calculated one from the Alexandria database", "space_group": "I4/mmm", "cell": {"a": 3.055, "c": 14.604}, "sites": [["V", "4e", 0, 0, 0.2006], ["V", "4e", 0, 0, 0.3962], ["Zn", "2a", 0, 0, 0]]}}, "values": {"formation_energy_eV_per_atom": -0.022, "energy_above_hull_meV_per_atom": 17, "cohesive_energy_eV_per_atom": 4.05, "band_gap_eV": 0.0, "states_at_fermi_level_per_eV_per_atom": 1.0, "unenhanced_sommerfeld_coefficient_mJ_per_K2_per_mol_of_atoms": 2.35, "density_g_per_cm3": 6.51, "volume_Å3_per_atom": 13.74, "magnetic_order": "antiferromagnetic", "kind_of_order_is_decided_in_this_method": true, "net_moment_μB_per_formula_unit": 0.0, "dimensions_of_bonding": 3, "is_polar": false, "nearest_neighbours_Å": {"V–V": 2.58, "V–Zn": 2.66}, "neighbours": {"V1": "13 V at 2.58 to 3.04 Å and 1 Zn at 3.00 Å", "V2": "10 V at 2.58 to 3.13 Å and 4 Zn at 2.66 Å", "Zn": "10 V (8 at 2.66 and 2 at 3.00 Å) and 4 Zn at 3.04 Å"}, "energy_above_that_mixture_meV_per_atom": 17}, "notes_on_the_results": {"notes": ["The relaxed crystal is itself among the listed phases, one from Alexandria.", "In its magnetic order, a distortion strains the crystal by up to 0.6%, which is averaged out in the structure that is given."]}, "run_times": {"relaxation_and_ground_state": ["The learned potential PET-OMat, first guess at the structure, which DFT may not use (5 atoms): 7 s on 4 vCPUs (AMD EPYC).", "r²SCAN single point, 23 runs: from 7 s (5 atoms, 675 k-points, light settings) to 34 s (5 atoms, 675 k-points, spin-polarised, light settings) on 4 vCPUs (AMD EPYC), summing to 6.3 min.", "r²SCAN single point, 13 runs (10 atoms, spin-polarised): from 6 s (400 k-points, light settings) to 12 s (672 k-points) on 16 vCPUs (AMD EPYC), summing to 1.9 min.", "r²SCAN relaxation, 2 runs (5 atoms, 576 k-points, spin-polarised, 5 steps): 15 to 16 s each on 4 vCPUs (AMD EPYC).", "r²SCAN relaxation, 2 runs (10 atoms, 280 k-points, spin-polarised): 14 s (7 steps) and 15 s (8 steps) on 16 vCPUs (AMD EPYC).", "r²SCAN single point with band energies (10 atoms, 672 k-points, bands at 286 k-points, spin-polarised): 26 s on 16 vCPUs (AMD EPYC).", "Together these used 73 vCPU-minutes."]}}